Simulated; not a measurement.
{"formula": "AgInSeS", "space_group": "I2_12_12_1", "property": "Pockels effect", "method": {"name": "r²SCAN perturbation theory for χ⁽²⁾, the Raman tensors and the Born charges, and r²SCAN+rVV10 finite displacements for the vibrations at Γ, in a clamped cell at 0 K and at low optical frequency", "program": "The DFT code, with our own scripts for combining those by Veithen, Gonze and Ghosez's formula", "known_error": "The error of these figures isn't known, since our tests against measurement counted no such run."}, "notes": ["The remaining notes are on the crystal's structure and ground state.", "r²SCAN+rVV10 puts Cu's and Ag's filled d levels too high, so such a compound's gap is typically 0.6 to 1.1 eV too narrow, and can close."], "structure": {"cell": {"a": 5.875, "b": 6.081, "c": 11.544}, "sites": [["Ag", "4c", 0, 0.25, 0.1054], ["In", "4c", 0, 0.25, 0.6253], ["Se", "4a", 0.757, 0, 0.25], ["S", "4b", 0.25, 0.9792, 0]], "relaxed_in": "r²SCAN+rVV10", "starting_structure": "a calculated one from the Materials Project"}, "values": {"largest_r_pm_per_V": null, "largest_n3r_pm_per_V": null, "largest_n3r_over_the_permittivity_along_the_field_pm_per_V": null}, "ground_state": {"method": "r²SCAN+rVV10", "program": "dft", "energy_above_hull_meV_per_atom": 5, "magnetic_order": "none"}, "notes_on_the_results": {"notes": ["This run failed a check, so its figures are only in these notes, as calculated, and aren't given as values. In r²SCAN+rVV10 the least direct gap is only 0.61 eV, under our limit of 0.7 eV, below which a response of third order depends strongly on the gap, and may not be converged. A polar vibration, at 4 cm⁻¹, is too near zero to tell whether the crystal would distort, since for such a vibration a real frequency under 20 cm⁻¹ can't be told from an imaginary one. That vibration's kinetic energy is 73% Ag and 13% Se. The polar vibrations' springs are so weak, above all that of the one at 4 cm⁻¹, that an error of 0.06 eV/Å² in the force constants could change the result by more than a quarter.", "The electrons' response keeps r²SCAN's own gap, which is about 0.7 eV on its k-mesh, though a mesh can miss the band edges. The cell is clamped, as above its acoustic resonances, so the part that a piezoelectric strain adds is left out.", "r in pm/V, with its electrons' and its ions' parts in brackets, and x, y and z along a, b and c: r₅₂ = −7.94 (−1.61, −6.33), r₄₁ = −3.98 (−1.61, −2.37), r₆₃ = −3.16 (−1.63, −1.53), and symmetry gives the rest.", "The largest coefficient for any polarisation of the light and direction of the field is 7.94 pm/V, for light polarised at θ = 45° from z and φ = 0° from x, and a field along b. The clamped permittivity along that field is 21.7.", "Of that coefficient, taken as positive, the electrons give +1.61 pm/V and the ions +6.33. The ions' largest parts come from the vibrations at 4 cm⁻¹ (+4.45 pm/V, with its kinetic energy 73% on Ag and 13% on Se) and 146 cm⁻¹ (+1.42 pm/V, with 75% on Se and 23% on Ag). With the force constants stiffer by an assumed error of 0.06 eV/Å², the largest r would be about 3.90 pm/V. With them as much softer, it could change far more.", "The electrons' refractive index n at low frequency is 2.711 for light polarised along a, 2.713 along b and 2.727 along c. A field E changes the refractive index n by −n³rE/2.", "The product n³r reaches 160 pm/V, for about the same light and field as r.", "The ratio of n³r to the clamped permittivity along the field reaches 8.65 pm/V, for light polarised at θ = 49° from z and φ = 44° from x, and a field at θ = 62° from z and φ = 29° from x. There n is 2.719, the clamped permittivity is 12.5, and r is 5.37 pm/V, of which the electrons give +1.78 pm/V and the ions +3.59. The ions' largest parts come from the vibrations at 4 cm⁻¹ (+1.34 pm/V, with its kinetic energy 73% on Ag and 13% on Se) and 204 cm⁻¹ (+0.46 pm/V, with 48% on In and 40% on Se). With the force constants stiffer by an assumed error of 0.06 eV/Å², the r in the largest n³r over the permittivity would be about 4.10 pm/V. With them as much softer, it could change far more."]}, "run_times": {"this_property": ["r²SCAN DFPT Raman tensors and χ⁽²⁾ with their ground state (8 atoms, 4×4×4 k-mesh, 7×7×7 k-mesh for the density and further k-points of its own for the field's response): 6.9 min on 16 vCPUs (AMD EPYC).", "r²SCAN+rVV10 finite-difference Γ-point phonons with their ground state, 2 runs (8 atoms): 1.8 min (200 k-points) and 7.2 min (720 k-points) on 16 vCPUs (AMD EPYC).", "r²SCAN DFPT permittivity and Born charges with their ground state (8 atoms, 200 k-points, further k-points of its own for the field's response): 53 s on 16 vCPUs (AMD EPYC).", "Together these used 4.5 vCPU-hours."]}}